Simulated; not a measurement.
{"formula": "C18H10Br2N2O4", "space_group": "P2_1/c", "property": "electric field gradients and quadrupole couplings", "method": {"name": "r²SCAN+rVV10", "program": "dft", "known_error": "In our tests on 74 crystals, 83 quadrupole couplings of various elements lay typically 10% from the measured ones, and within 25% four times in five, though small ones can be far off."}, "notes": ["The gradients are for atoms at rest. Vzz is the tensor's principal value of largest size. A coupling is the size of eQVzz/h, for the isotope's tabulated quadrupole moment Q (Stone, IAEA, INDC(NDS)-0833, 2021). A site's number counts its element's sites in the structure's order.", "Our tests had no ²H, and no ¹⁴N in a molecule. Where water or a CH₃, NH₃ or NH₄ group turns, a measured coupling is an average, and can be far smaller."], "caution": "Some of these results are doubtful; see the notes after them.", "values": {"sites": {"C1": {"Vzz_1e21_V_per_m2": 3.2, "asymmetry": 0.22}, "C2": {"Vzz_1e21_V_per_m2": -3.14, "asymmetry": 0.62}, "C3": {"Vzz_1e21_V_per_m2": 3.74, "asymmetry": 0.21}, "C4": {"Vzz_1e21_V_per_m2": 2.95, "asymmetry": 0.41}, "C5": {"Vzz_1e21_V_per_m2": 3.51, "asymmetry": 0.17}, "C6": {"Vzz_1e21_V_per_m2": 2.56, "asymmetry": 0.82}, "C7": {"Vzz_1e21_V_per_m2": 3.51, "asymmetry": 0.12}, "C8": {"Vzz_1e21_V_per_m2": 2.68, "asymmetry": 0.44}, "C9": {"Vzz_1e21_V_per_m2": 2.59, "asymmetry": 0.77}, "H1": {"Vzz_1e21_V_per_m2": 2.85, "asymmetry": 0.07, "isotope": "2H", "quadrupole_coupling_size_MHz": 0.197, "highest_NQR_line_MHz": 0.151}, "H2": {"Vzz_1e21_V_per_m2": 2.86, "asymmetry": 0.05, "isotope": "2H", "quadrupole_coupling_size_MHz": 0.198, "highest_NQR_line_MHz": 0.151}, "H3": {"Vzz_1e21_V_per_m2": 2.19, "asymmetry": 0.04, "isotope": "2H", "quadrupole_coupling_size_MHz": 0.151, "highest_NQR_line_MHz": 0.115}, "H4": {"Vzz_1e21_V_per_m2": 2.83, "asymmetry": 0.07, "isotope": "2H", "quadrupole_coupling_size_MHz": 0.196, "highest_NQR_line_MHz": 0.15}, "H5": {"Vzz_1e21_V_per_m2": 2.84, "asymmetry": 0.04, "isotope": "2H", "quadrupole_coupling_size_MHz": 0.196, "highest_NQR_line_MHz": 0.149}, "O1": {"Vzz_1e21_V_per_m2": 13.4, "asymmetry": 0.12, "isotope": "17O", "quadrupole_coupling_size_MHz": 8.3, "highest_NQR_line_MHz": 2.48}, "O2": {"Vzz_1e21_V_per_m2": -17.5, "asymmetry": 0.2, "isotope": "17O", "quadrupole_coupling_size_MHz": 10.8, "highest_NQR_line_MHz": 3.22}, "N": {"Vzz_1e21_V_per_m2": -8.24, "asymmetry": 0.31, "isotope": "14N", "quadrupole_coupling_size_MHz": 4.07, "highest_NQR_line_MHz": 3.37}, "Br": {"Vzz_1e21_V_per_m2": 79.0, "asymmetry": 0.13, "Vzz_axis": "towards a neighbouring C", "isotope": "79Br", "quadrupole_coupling_size_MHz": 590, "highest_NQR_line_MHz": 296}}}, "structure": {"cell": {"a": 12.166, "b": 3.802, "c": 17.828, "beta": 113.06}, "sites": [["C", "4e", 0.0106, 0.1537, 0.0761], ["C", "4e", 0.0938, 0.009, 0.9707], ["C", "4e", 0.1091, 0.1802, 0.051], ["C", "4e", 0.2996, 0.524, 0.855], ["C", "4e", 0.3096, 0.6781, 0.7888], ["C", "4e", 0.3999, 0.5098, 0.9302], ["C", "4e", 0.4187, 0.6694, 0.2943], ["C", "4e", 0.4821, 0.1787, 0.1346], ["C", "4e", 0.4881, 0.1574, 0.5648], ["H", "4e", 0.2164, 0.0913, 0.3515], ["H", "4e", 0.2335, 0.6869, 0.7311], ["H", "4e", 0.2561, 0.1685, 0.9825], ["H", "4e", 0.3974, 0.0677, 0.1296], ["H", "4e", 0.4223, 0.5443, 0.2407], ["O", "4e", 0.1829, 0.024, 0.9479], ["O", "4e", 0.2034, 0.1671, 0.5889], ["N", "4e", 0.3906, 0.1433, 0.4953], ["Br", "4e", 0.029, 0.1532, 0.6775]], "relaxed_in": "r²SCAN+rVV10", "starting_structure": "a measured one from the Crystallography Open Database"}, "ground_state": {"method": "r²SCAN+rVV10", "program": "dft", "energy_above_hull_meV_per_atom": 320, "magnetic_order": "none"}, "notes_on_the_results": {"notes": ["Among the atoms of Br, Vzz lies along 2 different directions.", "By Löwdin's projections, Br's p orbital along the axis of Vzz holds 1.17 electrons, and the two across it 1.93 each on average. These counts move charge from anions to cations, so they compare only between sites with like neighbours, and to about 0.03 electron. In our tests such counts followed large changes of a gradient, but not always those of about 10%.", "Where the asymmetry is near 1, Vzz's sign and axis say little.", "The remaining notes are on the crystal's structure and ground state.", "The crystal's relaxation began in space group P2_1 with 72 atoms in the primitive cell, and ended within 0.03 Å of the higher symmetry of space group P2_1/c.", "In our tests on crystals of molecules, so narrow a gap in r²SCAN+rVV10 was typically 25 to 40% narrower than HSE06's, which may itself be too narrow."]}, "run_times": {"this_property": ["r²SCAN+rVV10 single point with electric field gradients (72 atoms, 60 k-points): 26 s on 16 vCPUs (AMD EPYC).", "r²SCAN+rVV10 single point (72 atoms, 60 k-points): 73 s on 16 vCPUs (Intel Xeon).", "Together these used 26 vCPU-minutes."]}}